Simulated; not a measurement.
{"formula": "Sc4Ir7Ge6", "space_group": "Im-3m", "property": "plasma frequency and Fermi velocity", "method": {"name": "r²SCAN", "program": "The DFT code and BoltzTraP2 26.3.1", "known_error": "In our tests on 28 metals, its plasma frequencies missed the measured ones by 13% in the median and were mostly too high, most of all in the magnets Fe and FeSn, at 1.7 and 2.6 times the measured."}, "notes": ["BoltzTraP2 interpolated the bands from 47 irreducible k-points. The sums over the Fermi surface are at 300 K, without spin–orbit coupling. The plasma frequency is Drude's, unscreened. All electrons are taken to have one mean free path λ, which isn't calculated. Correlations that make electrons heavier are left out."], "values": {"plasma_frequency_eV": 2.58, "rms_fermi_velocity_1e5_m_per_s": 3.23, "resistivity_times_mean_free_path_1e-16_ohm_m2": 25.4}, "structure": {"cell": {"a": 8.147}, "sites": [["Sc", "8c", 0.25, 0.25, 0.25], ["Ir", "2a", 0, 0, 0], ["Ir", "12d", 0.25, 0, 0.5], ["Ge", "12e", 0.3131, 0, 0]], "relaxed_in": "r²SCAN", "starting_structure": "a calculated one from the Materials Project"}, "ground_state": {"method": "r²SCAN", "program": "dft", "energy_above_hull_meV_per_atom": 0, "magnetic_order": "none"}, "run_times": {"this_property": ["r²SCAN single point with band energies (17 atoms, 6×6×6 k-mesh, bands at 20 k-points): 10 s on 4 vCPUs (AMD EPYC).", "r²SCAN single point with band energies, 2 runs (17 atoms, 6×6×6 k-mesh): 10 s (bands at 47 k-points) and 28 s (bands at 320 k-points) on 16 vCPUs (AMD EPYC).", "BoltzTraP2, band interpolation and Boltzmann transport, 2 runs (17 atoms, 4 bands): 2 s (20 irreducible k-points) and 2 s (47 irreducible k-points) on 4 vCPUs (AMD EPYC).", "Together these used 11 vCPU-minutes."]}}